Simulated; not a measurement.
{"formula": "Sr2Cu2SbP", "space_group": "P-6m2", "property": "optical response and colour of a metal", "method": {"name": "r²SCAN", "program": "our DFT code", "known_error": "In our tests on 21 metals, its reflectance near 633 nm missed the measured one by 4 percentage points in the median, but by 19 to 28 in copper, TiN and AuAl₂, and in an earlier test by 38 in VN."}, "notes": ["The spectrum is that of independent particles, without local fields or spin–orbit coupling. The free electrons' damping isn't calculated, but taken as 0.1 eV. The transitions between bands are smeared by 0.1 eV, and their lifetimes, which would smooth peaks and dips, are left out.", "A reflectance is a flat surface's at normal incidence, and the colour is that of its mirror reflection in daylight. They and ε are means over polarisations. The film is free-standing and has that mean ε, and the sunlight is AM1.5G. The sphere is far smaller than the wavelength, and a value for a range is a mean over photon energy.", "r²SCAN puts the filled d bands of Cu too high, so any transitions from them begin too low, in a true metal by some tenths of an eV."], "caution": "Some of these results are doubtful; see the notes after them.", "values": {"unscreened_plasma_energy_of_free_electrons_eV": null, "polarisation_of_plasmon_and_onset": "none, as they are those of the mean ε", "lowest_plasmon_eV": null, "interband_onset_eV": null, "reflectance_percent": {"450 nm": 44, "550 nm": 48, "633 nm": 45, "650 nm": 45}, "permittivity_at_633_nm": {"ε1": 21, "ε2": 13}, "interband_ε2": {"0.5 eV": 0.16, "0.75 eV": 0.13, "1 eV": 0.28, "1.25 eV": 0.41, "1.5 eV": 1.6, "2 eV": 14, "3 eV": 12, "5 eV": 5.4}, "colour_CIELAB": {"L*": 74, "a*": -1, "b*": 3, "C*": 3}, "sunlight_absorbed_by_an_opaque_piece_percent": 61, "daylight_through_a_10_nm_film_percent": 24, "width_of_hyperbolic_range_eV": 0.0, "absorption_of_a_small_sphere_in_water_um2_per_um3": {"400 to 700 nm": 11, "700 to 1350 nm": 0.44}, "mean_interband_ε2_from_800_to_2500_nm": 0.44}, "structure": {"cell": {"a": 4.325, "c": 8.706}, "sites": [["Sr", "2g", 0, 0, 0.2363], ["Cu", "1c", "1/3", "2/3", 0], ["Cu", "1f", "2/3", "1/3", 0.5], ["Sb", "1d", "1/3", "2/3", 0.5], ["P", "1e", "2/3", "1/3", 0]], "relaxed_in": "r²SCAN", "starting_structure": "a calculated one from the Open Quantum Materials Database"}, "ground_state": {"method": "r²SCAN", "program": "our DFT code", "energy_above_hull_meV_per_atom": 52, "magnetic_order": "none"}, "repeats": [{"of": "a metal's optical spectrum", "report": ["Where the record gives no value, any figure that this repeat has for it isn't a value either.", "Optical spectrum by independent particles, in VASP with r²SCAN, on the structure that r²SCAN relaxed in our DFT code, without local fields or spin–orbit coupling. It takes from our DFT code what the highest bands add to ε₁. The free electrons' damping isn't calculated, but taken as 0.1 eV. VASP smears the transitions by 0.19 eV, against 0.1 in our DFT code, so more of the lowest ones' absorption can show at 0.5 eV.", "It is a semimetal, whose few free carriers depend on how the Fermi level is smeared. Their plasma energy comes out about 1.2 eV (1.5 across c and 0.4 along c), which is too rough to count as a value, and the plasmon gets none either.", "The transitions between bands give a mean ε₂ of 1.6 at 0.5 eV, 0.31 at 1 eV, 13 at 2 eV, 12 at 3 eV and 5.6 at 5 eV. Up to 8 eV, it has peaks of 18 at 2.3 eV, 10 at 4.0 eV and 7.3 at 5.9 eV. It is already over 1 at 0.3 eV, the lowest energy that is looked at, so no onset is given. But it falls under 1 higher up. Counting only energies below 5 eV, it stays there longest from 0.57 eV, and that stretch ends at 1.33 eV.", "At 633 nm (1.96 eV) the mean ε is 19 + 12i, which carries no surface plasmon at this wavelength, so that the quality −ε₁/ε₂ counts as 0, and a flat surface reflects 44%, as a mean over polarisations. By axis it reflects 47% across c and 40% along c, a contrast of 7 points.", "It reflects 44% at 450 nm, 46% at 550 nm and 44% at 650 nm. In daylight that is a lightness L* of 73, with a* = −1 (red is positive and green negative) and b* = 2 (yellow is positive and blue negative), for a chroma of 2.", "An opaque piece absorbs 62% of sunlight (AM1.5G), and a free film 10 nm thick, with its ε averaged over directions, would pass 25% of daylight.", "A sphere of it in water, far smaller than the wavelength, has a cross-section for absorption, in μm² for each μm³, of 11 from 400 to 700 nm and 0.59 from 700 to 1350 nm, as means over photon energy. It has no strong, clear peak between 0.5 and 5 eV, but rises to 62 by 5 eV. The sphere's plasmon needs ε₁ near −3.5 and a small ε₂.", "From 800 to 2500 nm the transitions between bands give a mean ε₂ of 0.74. Within that range their ε₂ is 1.6 at 0.5 eV, 0.33 at 0.75 eV, 0.31 at 1 eV, 0.70 at 1.25 eV and 1.8 at 1.5 eV.", "From 4.34 eV to 5.39 eV, ε₁ is negative for one polarisation and positive for another, and that is the widest of several such stretches. But to count as hyperbolic it has to be larger in size than ε₂ in both, and no such range is 0.05 eV wide. Within that stretch it comes nearest at 4.76 eV, where ε is −1.4 + 7.5i across c and 1.0 + 4.6i along c.", "These values are from the mean of the spectra on several k-meshes, whose plasma energies are 1.2, 1.2 and 1.2 eV."]}], "notes_on_the_results": {"notes": ["In this method it is a semimetal, whose few free carriers depend on how the Fermi level is smeared. Their plasma energy comes out about 1.0 eV (1.2 across c and 0.4 along c), which is too rough to count as a value, and the plasmon gets none either.", "Up to 8 eV, the mean ε₂ of the transitions between bands has local peaks of 20 at 2.2 eV, 10 at 4.0 eV and 7.7 at 5.9 eV. It is already over 1 at 0.3 eV, the lowest energy that is looked at, so no onset is given. But it falls under 1 higher up. Counting only energies below 5 eV, it stays there longest from 0.39 eV, and that stretch ends at 1.42 eV.", "At 633 nm, depending on the polarisation, it reflects 48% across c and 41% along c, a contrast of 7 points.", "The absorption of a small sphere of it in water has no strong, clear peak between 0.5 and 5 eV, but rises to 65 μm² per μm³ by 5 eV. The sphere's plasmon needs ε₁ near −3.5 and a small ε₂.", "From 4.32 eV to 5.38 eV, ε₁ is negative for one polarisation and positive for another, and that is the widest of several such stretches. But to count as hyperbolic it has to be larger in size than ε₂ in both, and no such range is 0.05 eV wide. Within that stretch it comes nearest at 4.80 eV, where ε is −1.6 + 7.3i across c and 1.2 + 4.2i along c.", "The remaining notes are on the crystal's structure and ground state.", "The ground state's bands, in r²SCAN, touch or overlap only slightly, and that functional can close a real gap."]}, "run_times": {"this_property": ["Our DFT code, r²SCAN single point with independent-particle optics (6 atoms, 500 k-points, 90 bands, k·p interpolation between the k-points): 52 s on 4 vCPUs (AMD EPYC)."]}}